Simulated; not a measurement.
{"material": "amorphous Hf₆₂La₂₄Al₁₄ oxide", "family": "optical oxide films and glasses", "design": {"base": "Hf", "second": "Al", "second_percent": 14, "third": "La", "third_percent": 24, "fourth": null, "fourth_percent": 0}, "nominal_atomic_percent": {"Al": 4.98, "Hf": 22.06, "La": 8.54, "O": 64.41}, "method": "One cell of this glass, which learned potentials quenched from the melt and DFT then relaxed. One cell's values scatter about the glass's. Springs kept the hot anions from pairing. So fast a quench leaves more disorder than a real glass has, and the composition may really crystallise or unmix. VASP then calculated the cells in r²SCAN+rVV10 at one k-point, without spin. A cell counts as relaxed if no force is over 0.15 eV/Å. A learned potential proposes how the ions follow a strain or a field, and directions in which it slides are pinned. That can leave one cell's modulus a fifth too high. The moduli are Voigt's averages, an upper bound. Neighbours are counted within 1.32 times the cation's usual distance to its three nearest anions, and their means are over the cations. The mean bond length averages each kind of bond's median. The formation energy is from the elements' crystals and molecules, whose runs had their own cutoff and k-meshes, with no correction. The electrons' responses are plain r²SCAN's. The spectrum is of independent electrons on a finer mesh, with the empty bands raised by HSE06's shift. Tauc's line is fitted where α is 30,000 to 200,000 per cm, and no gap is given where it ends well below the cells' lowest transitions. The index is at 633 nm, from ε∞ in a finite field, with that spectrum's dispersion.", "check_against_measurements": {"summary": "Against measurements on dense films and bulk glasses of oxides and oxynitrides, this method's mean error, and its root-mean-square error in a change, were: density 1% low and 5% (45 cases); Young's modulus 18% low and 21% (29 cases); index 1% high and 3% (34 cases); dielectric constant κ 3% low and 37% (76 cases); Tauc gap 13% low and 23% (31 cases, and 1 with no value). Over amorphous materials of all sorts, they were 1% high and 2% for 50 bond lengths, and 1% high and 13% for 53 coordination numbers. No formation energy or thermal conductivity was compared.", "properties": {"density": {"bar": "met", "least_change_taken_as_resolved": "12%"}, "Young's modulus": {"bar": "missed, with an error in a change of 21% (23% among films), against a bar of 11% and 64% for predicting no change", "least_change_taken_as_resolved": "26%"}, "refractive index": {"bar": "missed, with an error in a change of 4.1% among films, against a bar of 3.5% and 19% for predicting no change", "least_change_taken_as_resolved": "7%"}, "dielectric constant κ": {"bar": "missed, with an error in a change of 37% (45% among films), against a bar of 15% and 90% for predicting no change", "least_change_taken_as_resolved": "57%"}, "Tauc gap": {"bar": "missed, with an error in a change of 23%, against a bar of 9% and 39% for predicting no change", "least_change_taken_as_resolved": "26%"}, "mean bond length": {"bar": "missed, with an error in a change of 2.7% among films, against a bar of 2% and 22% for predicting no change", "least_change_taken_as_resolved": "4%"}, "mean coordination number": {"bar": "missed, with an error in a change of 13% (15% among films), against a bar of 10% and 69% for predicting no change", "least_change_taken_as_resolved": "17%"}}}, "atoms_in_the_cell": {"Al": 5, "Hf": 22, "La": 9, "O": 65}, "density_g_per_cm3": 7.69, "youngs_modulus_gpa": 118.259, "mean_coordination": 6.167, "mean_bond_length_angstrom": 2.194, "formation_energy_ev_per_atom": -3.686, "static_dielectric_constant": 17.487, "refractive_index": 2.007, "tauc_gap_ev": 5.517, "bulk_modulus_gpa": 109.228, "shear_modulus_gpa": 44.81, "electronic_dielectric_constant": 3.921, "hse06_gap_between_levels_at_gamma_ev": 5.577, "failures": [], "structure_from_the_learned_potential": {"cubic_cell_side_angstrom": 11.148, "positions_angstrom": {"Al": [[8.034, 7.885, 0.595], [10.887, 6.307, 2.975], [6.911, 7.785, 9.1], [5.391, 2.049, 6.655], [0.273, 10.763, 4.258]], "Hf": [[8.144, 9.645, 2.892], [9.883, 5.845, 5.554], [2.676, 10.325, 1.591], [10.005, 7.306, 8.464], [7.383, 6.149, 3.3], [4.799, 7.706, 4.061], [6.09, 0.263, 0.499], [5.05, 8.182, 0.863], [10.985, 1.386, 0.279], [3.592, 3.902, 8.644], [2.391, 9.754, 6.48], [10.894, 1.299, 7.566], [11.135, 8.52, 0.372], [5.802, 9.569, 7.194], [7.722, 2.271, 2.6], [9.065, 10.26, 9.777], [2.882, 2.396, 1.149], [9.372, 9.684, 6.123], [8.604, 2.752, 5.708], [0.135, 4.24, 8.658], [2.431, 1.883, 5.907], [0.184, 3.016, 3.763]], "La": [[5.793, 4.87, 0.411], [4.487, 4.295, 3.996], [2.063, 5.78, 6.078], [6.359, 5.448, 7.131], [3.378, 0.479, 9.402], [7.597, 2.342, 9.422], [9.712, 4.677, 0.542], [5.164, 0.162, 4.248], [2.748, 7.659, 9.341]], "O": [[0.457, 9.756, 5.696], [0.095, 6.831, 1.386], [5.566, 7.615, 7.962], [0.127, 3.101, 10.366], [6.848, 2.908, 7.136], [10.166, 0.88, 9.371], [2.056, 5.193, 8.738], [9.371, 2.175, 1.166], [7.104, 0.226, 2.587], [3.222, 2.829, 10.374], [6.9, 9.291, 1.086], [9.152, 8.254, 10.358], [0.448, 7.98, 9.625], [7.856, 0.325, 10.739], [6.988, 2.101, 4.549], [3.364, 6.414, 4.24], [10.493, 3.864, 5.429], [9.726, 3.047, 7.825], [8.05, 6.29, 1.359], [7.412, 9.613, 5.967], [7.177, 9.527, 8.842], [2.08, 3.442, 4.608], [10.757, 4.583, 2.678], [3.93, 0.859, 2.004], [1.153, 10.385, 2.812], [8.071, 6.678, 8.417], [9.52, 7.676, 6.395], [9.272, 6.634, 3.731], [0.462, 6.384, 4.548], [5.944, 6.146, 4.825], [4.031, 6.856, 11.014], [3.863, 2.122, 7.637], [6.948, 8.289, 3.641], [10.98, 5.83, 7.299], [9.401, 2.257, 3.84], [1.615, 0.285, 7.494], [3.897, 3.92, 1.844], [4.137, 9.089, 2.605], [1.222, 2.844, 7.43], [3.768, 9.765, 8.069], [4.104, 4.643, 6.734], [10.295, 5.628, 9.694], [4.547, 9.086, 5.533], [2.165, 7.851, 7.036], [7.756, 4.129, 10.592], [8.119, 4.799, 5.539], [2.965, 0.055, 5.151], [5.313, 4.56, 9.229], [1.96, 8.911, 0.399], [6.343, 2.186, 1.078], [9.318, 8.675, 1.674], [4.443, 10.046, 0.115], [4.397, 2.234, 5.17], [0.604, 1.261, 4.945], [7.028, 4.226, 2.757], [0.992, 2.308, 1.902], [9.347, 0.77, 6.446], [6.566, 7.358, 10.742], [5.519, 1.074, 9.904], [9.66, 10.277, 4.104], [9.912, 9.571, 8.08], [5.495, 6.675, 2.256], [1.904, 0.615, 0.214], [5.635, 0.338, 6.654], [10.499, 10.493, 0.148]]}}, "structure_relaxed_by_dft": {"cubic_cell_side_angstrom": 11.111, "positions_angstrom": {"Al": [[8.02, 7.849, 0.602], [10.836, 6.329, 2.966], [6.889, 7.746, 9.075], [5.379, 2.038, 6.636], [0.265, 10.738, 4.246]], "Hf": [[8.108, 9.597, 2.888], [9.859, 5.834, 5.523], [2.678, 10.279, 1.596], [9.985, 7.299, 8.424], [7.376, 6.1, 3.352], [4.77, 7.672, 4.052], [6.043, 0.243, 0.504], [5.034, 8.134, 0.87], [10.949, 1.38, 0.269], [3.593, 3.874, 8.616], [2.392, 9.715, 6.442], [10.852, 1.314, 7.528], [11.106, 8.496, 0.361], [5.777, 9.524, 7.181], [7.695, 2.254, 2.573], [9.043, 10.232, 9.743], [2.874, 2.385, 1.142], [9.33, 9.657, 6.089], [8.565, 2.737, 5.679], [0.14, 4.241, 8.633], [2.426, 1.868, 5.888], [0.175, 3.02, 3.758]], "La": [[5.785, 4.844, 0.433], [4.476, 4.274, 3.977], [2.056, 5.738, 6.068], [6.354, 5.417, 7.114], [3.342, 0.46, 9.369], [7.545, 2.343, 9.436], [9.705, 4.671, 0.548], [5.169, 0.137, 4.243], [2.761, 7.618, 9.301]], "O": [[0.447, 9.729, 5.679], [0.095, 6.795, 1.361], [5.526, 7.566, 7.957], [0.126, 3.097, 10.328], [6.842, 2.9, 7.096], [10.126, 0.886, 9.34], [2.069, 5.189, 8.704], [9.337, 2.165, 1.157], [7.065, 0.223, 2.568], [3.187, 2.823, 10.334], [6.869, 9.246, 1.094], [9.126, 8.226, 10.321], [0.462, 7.998, 9.568], [7.814, 0.306, 10.702], [6.947, 2.075, 4.527], [3.337, 6.382, 4.225], [10.446, 3.838, 5.439], [9.693, 3.052, 7.808], [8.033, 6.274, 1.4], [7.364, 9.594, 5.909], [7.152, 9.486, 8.803], [2.068, 3.437, 4.6], [10.638, 4.599, 2.728], [3.967, 0.844, 1.965], [1.131, 10.367, 2.788], [8.05, 6.656, 8.369], [9.48, 7.662, 6.365], [9.246, 6.703, 3.735], [0.465, 6.368, 4.531], [5.898, 6.13, 4.84], [4.044, 6.793, 10.974], [3.853, 2.1, 7.615], [6.91, 8.246, 3.638], [10.939, 5.813, 7.268], [9.366, 2.243, 3.821], [1.618, 0.295, 7.461], [3.901, 3.895, 1.83], [4.121, 9.07, 2.613], [1.237, 2.855, 7.408], [3.747, 9.716, 8.045], [4.108, 4.6, 6.707], [10.296, 5.647, 9.671], [4.513, 9.062, 5.52], [2.161, 7.815, 6.994], [7.77, 4.143, 10.568], [8.075, 4.82, 5.407], [2.938, 0.047, 5.092], [5.341, 4.478, 9.19], [1.972, 8.862, 0.41], [6.351, 2.194, 1.011], [9.303, 8.661, 1.664], [4.416, 9.982, 0.1], [4.383, 2.213, 5.152], [0.578, 1.266, 4.95], [6.978, 4.194, 2.741], [0.986, 2.346, 1.901], [9.287, 0.788, 6.422], [6.556, 7.323, 10.718], [5.476, 1.041, 9.866], [9.623, 10.258, 4.078], [9.873, 9.558, 8.036], [5.473, 6.641, 2.271], [1.893, 0.616, 0.23], [5.61, 0.33, 6.661], [10.481, 10.46, 0.139]]}}, "run_times": ["melt and quench on the learned potential PET-MAD-S 1.6 (with VASP's single points, to correct its pressure), 6 runs (96 to 104 atoms): 6,024 to 8,509 s each on 4 vCPUs (AMD EPYC).", "r²SCAN+rVV10 relaxation in VASP, 6 runs (96 to 104 atoms): 339 to 832 s each on 16 vCPUs (AMD EPYC, Intel Xeon).", "r²SCAN response to a field in VASP, 4 runs (96 to 104 atoms): 1,770 to 3,020 s each on 16 vCPUs (AMD EPYC, Intel Xeon).", "r²SCAN+rVV10 force constants in VASP, 4 runs (96 to 104 atoms): 714 to 1,196 s each on 16 vCPUs (AMD EPYC, Intel Xeon).", "r²SCAN+rVV10 elastic constants in VASP, 6 runs (96 to 104 atoms): 1,048 to 2,717 s each on 16 vCPUs (AMD EPYC, Intel Xeon).", "HSE06 levels in VASP, 4 runs (96 to 104 atoms): 224 to 409 s each on 16 vCPUs (Intel Xeon).", "r²SCAN optical spectrum in VASP, 4 runs (96 to 104 atoms): 770 to 1,151 s each on 16 vCPUs (AMD EPYC, Intel Xeon)."]}